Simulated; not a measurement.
{"step": "COOH* → COH* + O*", "face": "W(110)", "about": "Part of a network of reactions for the thermal atomic layer deposition of W on itself. The slab was cut from the crystal at rev-vdW-DF2's lattice (a = 3.172 Å), and is 6.7 Å thick, with its lowest 50% of atoms held. In rev-vdW-DF2's tests of this slab with Cl, CO and an adatom, a finer k-mesh than the energies' moved an energy of adsorption by up to 0.04 eV (2.1%), a wider cell (where the site was the same) by 0.010 eV (0.5%), and more held layers by 0.02 eV (0.8%), where the percentages are of those energies' mean size.", "method": "Plane-wave PAW DFT in our DFT code. rev-vdW-DF2 made the structures and vibrations, from starts that learned potentials proposed, and r²SCAN+rVV10, optB88-vdW and RPBE are single points on those structures. optB88-vdW is close kin to rev-vdW-DF2, so their agreement shows little, and RPBE has no dispersion, so it binds large fragments too weakly. A star marks what is adsorbed. Each fragment is alone in its cell on a clean face, where a film that grows is crowded and rough. Energies are electronic, with no zero-point energy unless they say so. The slab is W64, with its lowest 32 atoms held, in a cell of 1.14 nm² by 22.5 Å, with a dipole correction. Its k-mesh is 3×3 for structures and 3×3 for energies, which are extrapolated from a Gaussian smearing of 0.2 eV. Each energy had a search for lower electronic states. rev-vdW-DF2's also tested for a magnet, and the other methods have spin only where it found one. Wavenumbers are with the slab held still, so by the reduced mass the stretch of a bond to one of its atoms is too low, by up to about half where that atom is much the lighter. Reactants and products are each at their lowest found, and apart, from runs that aren't among those timed here. Atoms count as bonded within 1.22 times the sum of their covalent radii plus 0.1 Å, and hollows of different stacking aren't told apart.", "search": "The learned potential PET-MAD began 18 scans and 40 guesses with the bonds half made, and refined the lowest, which it also tried at 24 other places. Another learned potential climbed from 32 copies of the lowest tops. DFT tried 2 of the lowest paths, and a lower one may exist. Moves between sites and conformers are taken to be faster than the step. One calculator jumped between all these structures, which is the likely cause of any warning on its trajectory's energy.", "known_errors": ["Against 15 barriers of small molecules on Ru, Rh, Ir and NiAl, derived from measurements (three are those of functionals that match molecular beams, one of them RPBE), the mean absolute error was 0.41 eV (46% of the mean size) in rev-vdW-DF2, 0.50 (55%) in r²SCAN+rVV10, 0.35 (39%) in optB88-vdW and 0.16 (18%) in RPBE. On average rev-vdW-DF2 put the 7 from the gas 0.56 eV (77%) too low, the 5 splittings on the surface 0.29 eV (31%) too low and the 3 recombinations 0.28 eV (22%) too high. In rev-vdW-DF2, 29 differences between them of over 0.2 eV (0.87 on average) were 58% off, and 86% had the right sign. So rev-vdW-DF2 missed our pass mark (0.2 eV and 25%, with differences under 50% off and 85% right in sign). RPBE met it. Trends between faces are barely tested. No measured case had a halogen, a precursor or a large ligand, or was on Mo or a silicide.", "A random 162 steps were searched again on PET-MAD alone, about three times as hard and from another seed. In rev-vdW-DF2 its top was over 0.1 eV lower (about 14% of a typical barrier) in 24, and that much higher in 11. Only 10 of the lower ones were converged saddles that lead to the products, and those were at most 0.5 eV lower.", "As a test of the program alone, VASP made r²SCAN+rVV10 single points on the same structures for 1099 steps of smaller fragments without spin. Its barriers differed from our DFT code's by a mean 0.004 eV (0.6% of their mean size), and by at most 0.03."], "outcome": "The top is a saddle that was converged on DFT's forces, with a negative curvature along its mode. DFT relaxations from its two sides gave the structures before and after it. Those could stop at 0.05 eV/Å, so either may be a shelf and no true minimum.", "top_above_the_reactants_eV": {"rev-vdW-DF2": 0.23, "r²SCAN+rVV10": 0.24, "optB88-vdW": 0.23, "RPBE": 0.28, "range": "0.05 eV, 20% of their mean size (0.01 eV without RPBE)"}, "reaction_energy_eV": {"rev-vdW-DF2": -1.68, "r²SCAN+rVV10": -1.83, "optB88-vdW": -1.67, "RPBE": -1.65, "range": "0.18 eV, 11% of their mean size (0.16 eV without RPBE)", "signs": "agree"}, "rates": {"about": "By transition-state theory, at kT/h over the highest in free energy of the top and the two sides, with no tunnelling, diffusion or count of equivalent paths. Where two fragments meet, a constant is per site, and is to be multiplied by both coverages. The adsorbate's atoms vibrate harmonically on a rigid slab, with imaginary modes and those under 50 cm⁻¹ raised to that, which understates the entropy of what is loosely bound.", "°C": [200, 300, 400], "forward": {"rev-vdW-DF2_zero_point_change_to_the_top_eV": -0.08, "rev-vdW-DF2_prefactor_over_the_top_at_300_°C_per_s": "8.5e+12", "log10_rate_constant_per_s": {"rev-vdW-DF2": [11.3, 11.6, 11.9], "r²SCAN+rVV10": [11.1, 11.5, 11.7], "optB88-vdW": [11.3, 11.6, 11.9], "RPBE": [10.7, 11.2, 11.5], "range": [0.6, 0.4, 0.4], "range_without_RPBE": [0.2, 0.1, 0.2]}}, "backward": {"rev-vdW-DF2_zero_point_change_to_the_top_eV": -0.02, "rev-vdW-DF2_prefactor_over_the_top_at_300_°C_per_s": "7.6e+12", "log10_rate_constant_per_s": {"rev-vdW-DF2": [-7.2, -3.6, -1.2], "r²SCAN+rVV10": [-9.0, -5.2, -2.5], "optB88-vdW": [-7.1, -3.6, -1.1], "RPBE": [-7.4, -3.8, -1.3], "range": [1.9, 1.6, 1.4], "range_without_RPBE": [1.9, 1.6, 1.4]}}}, "in_rev-vdW-DF2": {"apart": {"COOH*": "O to 2 W; C to 2 W", "COH*": "C to 4 W", "O*": "O to 3 W"}, "along_the_path": {"before": {"eV_against_the_top_on_the_structures_mesh": -0.21, "parting_O1–C2_Å": 1.4, "bonded": "O to 2 W; C to 3 W"}, "top": {"eV_against_the_top_on_the_structures_mesh": 0.0, "parting_O1–C2_Å": 1.67, "bonded": "O to 2 W; C to 3 W"}, "after": {"eV_against_the_top_on_the_structures_mesh": -1.9, "parting_O1–C2_Å": 3.32, "bonded": "O to 3 W; C to 4 W"}}, "at_the_top": {"bonds_to_the_slab_Å": {"O1–W(s)": [2.03, 2.1], "C2–W(s)": [2.15, 2.2, 2.56]}, "own_bonds_Å": {"O1–C2": 1.67, "C2–O3": 1.34, "O3–H4": 0.98}, "bader_charge_e": -1.33, "bader_charges_e": {"O1": -0.98, "C2": 0.16, "O3": -1.08, "H4": 0.56}, "work_function_eV": {"clean": 5.02, "with_it": 4.91}, "d_band_centre_of_the_bonded_atoms_when_clean_eV": 0.0, "largest_move_of_a_slab_atom_Å": 0.11, "wavenumbers_cm-1": "325i 122 153 209 277 333 370 435 599 1120 1248 3544", "structure_Å": "O1 0.00 0.00 1.48; C2 0.79 -1.47 1.57; O3 1.00 -1.69 2.88; H4 1.87 -1.33 3.16; W(s) -1.44 0.51 0.04; W(s) 1.38 0.53 0.08; W(s) -0.54 -2.18 0.05; W(s) 2.27 -2.05 0.04"}}, "run_times": ["a search for a fragment's poses with the learned potential PET-MAD (68 atoms): 405 s on 16 vCPUs (Intel Xeon).", "a search for a step's saddles with the learned potential PET-MAD (68 atoms): 476 s on 16 vCPUs (Intel Xeon).", "rev-vdW-DF2 search for a saddle and its ends in our DFT code, with the learned potential PET-MAD choosing the steps (68 atoms): 1,803 s on 16 vCPUs (Intel Xeon).", "rev-vdW-DF2 relaxation of a slab in our DFT code (64 atoms): 78 s on 16 vCPUs (Intel Xeon).", "rev-vdW-DF2 single point on a slab in our DFT code, with a search for lower electronic states, 3 runs (64 to 68 atoms): 35 to 578 s each on 16 vCPUs (AMD EPYC).", "r²SCAN+rVV10 single point on a slab in our DFT code, with a search for lower electronic states, 2 runs (64 to 68 atoms): 196 to 522 s each on 16 vCPUs (Intel Xeon).", "optB88-vdW single point on a slab in our DFT code, with a search for lower electronic states, 2 runs (64 to 68 atoms): 68 to 75 s each on 16 vCPUs (AMD EPYC, Intel Xeon).", "RPBE single point on a slab in our DFT code, with a search for lower electronic states, 2 runs (64 to 68 atoms): 36 to 48 s each on 16 vCPUs (AMD EPYC).", "searches for saddles and their ends with a learned potential, and not DFT (68 atoms): 14 s on one shared H100.", "rev-vdW-DF2 force constants of an adsorbate by finite differences in our DFT code (68 atoms): 849 s on 16 vCPUs (AMD EPYC)."]}